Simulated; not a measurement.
{"formula": "PrScO3", "space_group": "Pnma", "property": "relaxed structure and ground state", "method": {"name": "vdW-DF2", "program": "VASP 6.6.1", "in_general": "The crystal is relaxed with density functional theory in VASP, a plane-wave PAW code, using vdW-DF2, a nonlocal van der Waals functional, with spin. DFT starts from a learned potential's guess (PET-MAD or PET-OMat) where that lies near the starting structure, and from the starting structure too where the guess goes far. A few collinear magnetic orders are tried wherever a moment survives, and the relaxation keeps the starting symmetry unless such an order lowers it. All this is at 0 K, for perfectly ordered crystals, without zero-point energy, spin–orbit coupling or a Hubbard U. VASP gives the energies, forces and stresses, and our own optimiser moves the atoms and the cell, with the stress corrected for the finite cutoff.", "caveats": ["Holding 4f in the core can leave false steps in formation energy against La and Lu, which keep it in the valence. We haven't measured them in vdW-DF2. A frozen 4f shell overstates the lanthanides' contraction. In our r²SCAN tests against measured cells, insulators' volumes were typically 2% too large with Pr or Nd and 1 to 2% too small with Dy to Tm, against 0.5% too large with Y, La or Lu.", "Our PAW files hold the 4f electrons of Pr in the core, as those of a trivalent ion, so its 4f moments and levels are left out unless a method treats that shell by name."]}, "notes": ["Pr is calculated as trivalent, with its 4f electrons held in the core, so their moment and levels are left out.", "Holding 4f in the core can leave false steps in formation energy against La and Lu, which keep it in the valence. We haven't measured them in vdW-DF2. A frozen 4f shell overstates the lanthanides' contraction. In our r²SCAN tests against measured cells, insulators' volumes were typically 2% too large with Pr or Nd and 1 to 2% too small with Dy to Tm, against 0.5% too large with Y, La or Lu."], "values": {"volume_Å3_per_atom": 13.97, "density_g_per_cm3": 5.56, "formation_energy_eV_per_atom": -3.824, "band_gap_eV": 4.19, "least_direct_gap_eV": 4.19, "magnetic_order_without_4f_moments": "none"}, "structure": {"cell": {"a": 5.935, "b": 8.223, "c": 5.725}, "sites": [["Pr", "4c", 0.0536, 0.25, 0.4863], ["Sc", "4a", 0, 0, 0], ["O", "4c", 0.4621, 0.25, 0.6042], ["O", "8d", 0.2014, 0.555, 0.7004]], "relaxed_in": "vdW-DF2", "starting_structure": "a measured one from the Crystallography Open Database", "before_relaxation": {"space_group": "Pnma", "cell": {"a": 5.78, "b": 8.025, "c": 5.608}, "sites": [["Pr", "4c", 0.0507, 0.25, 0.4879], ["Sc", "4a", 0, 0, 0], ["O", "4c", 0.4605, 0.25, 0.6052], ["O", "8d", 0.1992, 0.5555, 0.6977]]}}, "measured": ["Measured at 298 K: a = 5.780 Å, b = 8.025 Å and c = 5.608 Å (Gesing et al., Zeitschrift für Kristallographie - New Crystal Structures 224, 365, 2009; COD 8103032). The relaxed volume is 7.4% larger. In the measured cell, the relaxed fractional coordinates put every atom within 0.02 Å of its measured place."], "notes_on_the_results": {"notes": ["Relaxed PrScO₃: space group Pnma, 20 atoms in the primitive cell, 13.97 Å³ per atom, 5.56 g/cm³", "Neighbours: Pr has 8 O at 2.41 to 2.93 Å [1 more O at 3.42 Å]. Sc has 6 O (2 at 2.14, 2 at 2.15 and 2 at 2.16 Å) [ScO₆ octahedron]. O1 has 2 Sc at 2.15 Å (146° apart) and 2 Pr at 2.41 and 2.52 Å. O2 has 2 Sc at 2.14 and 2.16 Å (147° apart) and 3 Pr (1 at 2.45, 1 at 2.71 and 1 at 2.93 Å). The shortest Pr–Sc distance is 3.35 Å.", "Formation energy: −3.824 eV per atom, from double hcp Pr (space group P6_3/mmc), hcp Sc (space group P6_3/mmc) and O₂ molecules.", "Magnetism: no moments survive from a start with parallel spins. Pr's 4f moment is left out, since its 4f electrons are held in the core.", "Band gap (vdW-DF2): 4.19 eV, direct, at Γ."]}, "run_times": {"this_calculation": ["VASP, vdW-DF2 single point, 2 runs (20 atoms): 1.8 min (24 k-points, spin-polarised, light settings) and 4.3 min (72 k-points) on 32 vCPUs (AMD EPYC).", "The learned potential PET-OMat, finite-difference Hessian to precondition DFT's relaxation (20 atoms): 11 s on 4 vCPUs (AMD EPYC).", "VASP, vdW-DF2 relaxation (20 atoms, 24 k-points, 4 steps): 5.3 min on 32 vCPUs (AMD EPYC).", "VASP, vdW-DF2 single point with band energies (20 atoms, 36 k-points, bands at 76 k-points): 4.5 min on 32 vCPUs (AMD EPYC).", "Together these used 8.5 vCPU-hours."]}}